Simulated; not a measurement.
{"formula": "RhPt2Au", "space_group": "P4/mmm", "property": "orbital make-up of the electronic states", "method": {"name": "r²SCAN, with Löwdin's projections of the states", "program": "our DFT code", "known_error": "In our tests on 61 crystals, our DFT code and VASP agreed within 0.05 eV on a centre and 1 point on a share nine times in ten, but another choice of orbitals often changes a share by 10 to 60% of itself, and typically moves a centre by 0.1 eV, or by 0.3 for an early metal's d and 0.7 for a metal's p."}, "notes": ["Our DFT code projects the states on free atoms' orbitals, made orthogonal by Löwdin's method, and our own script averages over energy, so counts and shares are approximate.", "A shell's centre is the mean energy of the middle 80% of its filled states, over all its element's atoms, and its marks are the means around their 10% and 90% points. Its count includes its share of the bonds, so a formally empty shell has one too.", "Energies are from the Fermi level, and states are counted down to −12 eV. A shell may have gaps between its marks, so its centre is a mean and needn't be a level. Weight in a distant band can pull a mark far out, and the centre too.", "Densities of states are of both spins, and are converged to about 5%, except beside narrow peaks and in dips. Those at the Fermi level are averaged over about 0.1 eV, so beside a steep edge they take in its tail.", "The rest of the states lies in shells that aren't named, such as most elements' outer s, or in no orbital, as between the atoms. Most metals' empty p shells aren't projected on, so their neighbours' counts and shares take in part of that weight.", "These states are calculated without spin–orbit coupling, which would split Au 5d and Pt 5d.", "The remaining notes are on the crystal's structure and ground state.", "The magnetic orders were compared without spin–orbit coupling, which is strong on Rh, and can change which is lowest.", "r²SCAN can give a metal moments that are too large, or that the real one lacks, and can choose the wrong order."], "values": {"filled_shells": {"Rh 4d": {"electrons_per_atom": 8.1, "centre_eV": -2.9, "lower_mark_eV": -5.6, "upper_mark_eV": -0.5}, "Pt 5d": {"electrons_per_atom": 9.0, "centre_eV": -3.2, "lower_mark_eV": -5.8, "upper_mark_eV": -0.8}, "Au 5d": {"electrons_per_atom": 9.7, "centre_eV": -4.31, "lower_mark_eV": -6.4, "upper_mark_eV": -1.7}}, "states_at_the_fermi_level_per_eV_per_atom": 0.78, "mean_states_per_eV_per_atom_in_ranges_from_the_fermi_level": {"−1.5 to 0 eV": 1.24, "−0.3 to 0 eV": 1.03, "0 to 0.3 eV": 0.69, "0 to 1.5 eV": 0.59}, "shares_at_the_fermi_level_percent": {"Pt 5d": 44, "Rh 4d": 40, "Au 5d": 5, "the rest": 11}, "states_at_the_fermi_level_per_eV_per_atom_of_its_element": {"Rh 4d": 1.25, "Pt 5d": 0.68, "Au 5d": 0.17}}, "structure": {"cell": {"a": 2.787, "c": 8.013}, "sites": [["Rh", "1a", 0, 0, 0], ["Pt", "2h", 0.5, 0.5, 0.2354], ["Au", "1b", 0, 0, 0.5]], "relaxed_in": "r²SCAN", "starting_structure": "a calculated one from the Alexandria database"}, "ground_state": {"method": "r²SCAN", "program": "our DFT code", "energy_above_hull_meV_per_atom": 35, "magnetic_order": "ferromagnetic"}, "notes_on_the_results": {"notes": ["Within 1.5 eV of the Fermi level the density of states, per eV and atom and averaged over about 0.1 eV, is highest (1.37) at −1.05 eV. Within 1.5 eV of the Fermi level it is lowest (0.27) at the upper end of that range."]}, "run_times": {"this_property": ["Our DFT code, r²SCAN single point with density of states (4 atoms, 845 k-points, 4,232-point k-mesh for the density of states, spin-polarised): 31 s on 4 vCPUs (AMD EPYC)."]}}